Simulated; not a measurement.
{"formula": "ScMgRh4Ga2", "space_group": "P4/mmm", "property": "orbital make-up of the electronic states", "method": {"name": "r²SCAN, with Löwdin's projections of the states", "program": "our DFT code", "known_error": "In our tests on 61 crystals, our DFT code and VASP agreed within 0.05 eV on a centre and 1 point on a share nine times in ten, but another choice of orbitals often changes a share by 10 to 60% of itself, and typically moves a centre by 0.1 eV, or by 0.3 for an early metal's d and 0.7 for a metal's p."}, "notes": ["Our DFT code projects the states on free atoms' orbitals, made orthogonal by Löwdin's method, and our own script averages over energy, so counts and shares are approximate.", "A shell's centre is the mean energy of the middle 80% of its filled states, over all its element's atoms, and its marks are the means around their 10% and 90% points. Its count includes its share of the bonds, so a formally empty shell has one too.", "Energies are from the Fermi level, and states are counted down to −12 eV, or −17 for Sc 3d, Ga 4s and Ga 4p. A shell may have gaps between its marks, so its centre is a mean and needn't be a level. Weight in a distant band can pull a mark far out, and the centre too.", "Densities of states are of both spins, and are converged to about 5%, except beside narrow peaks and in dips. Those at the Fermi level are averaged over about 0.1 eV, so beside a steep edge they take in its tail.", "The rest of the states lies in shells that aren't named, such as most elements' outer s, or in no orbital, as between the atoms. Most metals' empty p shells aren't projected on, so their neighbours' counts and shares take in part of that weight.", "The d shell of Sc is wide enough to take in part of the neighbours' states, so its weight in the filled states and at the Fermi level can be too high."], "structure": {"cell": {"a": 4.324, "c": 6.13}, "sites": [["Sc", "1a", 0, 0, 0], ["Mg", "1d", 0.5, 0.5, 0.5], ["Rh", "4i", 0, 0.5, 0.2543], ["Ga", "1b", 0, 0, 0.5], ["Ga", "1c", 0.5, 0.5, 0]], "relaxed_in": "r²SCAN", "starting_structure": "a calculated one from the Open Quantum Materials Database"}, "values": {"filled_shells": {"Sc 3d": {"electrons_per_atom": 1.8, "centre_eV": -2.75, "lower_mark_eV": -5.7, "upper_mark_eV": -0.8}, "Rh 4d": {"electrons_per_atom": 8.5, "centre_eV": -2.49, "lower_mark_eV": -4.3, "upper_mark_eV": -1.1}, "Ga 4s": {"electrons_per_atom": 1.2, "centre_eV": -7.19, "lower_mark_eV": -8.5, "upper_mark_eV": -2.4}, "Ga 4p": {"electrons_per_atom": 2.3, "centre_eV": -3.53, "lower_mark_eV": -5.4, "upper_mark_eV": -0.9}}, "states_at_the_fermi_level_per_eV_per_atom": 0.22, "mean_states_per_eV_per_atom_in_ranges_from_the_fermi_level": {"−1.5 to 0 eV": 0.74, "−0.3 to 0 eV": 0.26, "0 to 0.3 eV": 0.16, "0 to 1.5 eV": 0.34}, "shares_at_the_fermi_level_percent": {"Rh 4d": 61, "Ga 4p": 16, "Sc 3d": 10, "Ga 4s": 4, "the rest": 9}, "states_at_the_fermi_level_per_eV_per_atom_of_its_element": {"Sc 3d": 0.18, "Rh 4d": 0.26, "Ga 4s": 0.032, "Ga 4p": 0.14}}, "ground_state": {"method": "r²SCAN", "program": "our DFT code", "energy_above_hull_meV_per_atom": 0, "magnetic_order": "none"}, "notes_on_the_results": {"notes": ["Within 1.5 eV of the Fermi level the density of states, per eV and atom and averaged over about 0.1 eV, is highest (1.60) at the lower end of that range. Within 1.5 eV of the Fermi level it is lowest (0.13) at +0.25 eV."]}, "run_times": {"this_property": ["Our DFT code, r²SCAN single point with density of states (8 atoms, 384 k-points, 2,475-point k-mesh for the density of states): 36 s on 4 vCPUs (AMD EPYC)."]}}